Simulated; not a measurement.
{"formula": "CrNi2Cu", "space_group": "P4/mmm", "property": "magnetic moments under pressure", "method": {"name": "r²SCAN, from cells of slightly less and more volume with the shape and atoms relaxed, at 0 K", "program": "dft", "known_error": "In our tests of r²SCAN on three strongly magnetic metals, the net moment's fall with pressure was within 12% of the measured one in two of them, but three times too small in YFe₂, and in 29 crystals whose d ln m/d ln V was 1 or more, another meta-GGA found no magnetic order in half, and typically differed by a factor of two in the rest."}, "notes": ["The remaining notes are on the crystal's structure and ground state.", "r²SCAN puts the magnetic metals Cr, Fe and Co too low in energy beside many of their compounds, so one that has been made can seem unstable, most of all where that element is among its competing phases.", "r²SCAN can give a metal moments that are too large, or that the real one lacks, and can choose the wrong order."], "structure": {"cell": {"a": 2.527, "c": 7.029}, "sites": [["Cr", "1a", 0, 0, 0], ["Ni", "2h", 0.5, 0.5, 0.2534], ["Cu", "1b", 0, 0, 0.5]], "relaxed_in": "r²SCAN", "starting_structure": "a calculated one from the Alexandria database"}, "values": {"log_moment_slope_with_log_volume": 1.7, "hydrostatic_bulk_modulus_GPa": 177}, "ground_state": {"method": "r²SCAN", "program": "dft", "energy_above_hull_meV_per_atom": 23, "magnetic_order": "antiferromagnetic"}, "notes_on_the_results": {"notes": ["With 2% less and more volume (steps of 0.02 in ln V), and the shape and atoms relaxed, in the same magnetic order, the pressure changes by +3.72 and −3.37 GPa, which is a bulk modulus of 177 GPa. Each 1% of volume changes a by 0.38% and c by 0.23%.", "The integral of the spin density's size, which is 0.77 μB per atom, changes by −3.47% when squeezed and by +3.35% when stretched, so d ln m/d ln V is 1.70."]}, "run_times": {"this_property": ["r²SCAN relaxation in a fixed cell, 5 runs (8 atoms, 1,125 k-points, spin-polarised): from 8 s (1 step) to 21 s (3 steps) on 16 vCPUs, summing to 70 s."]}}